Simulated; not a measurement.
{"formula": "CsWOBr4", "space_group": "C2", "property": "magnetic ordering temperature, exchange couplings and magnons", "method": {"name": "r²SCAN+U+rVV10 (U = 3 eV on W) fit to collinear orders' energies, with a classical Monte Carlo", "program": "The DFT code and UppASD 6.0.2", "known_error": "On oxides and fluorides with a U it was mostly too low, and came within a quarter of the measured ordering temperature for 7 of 9 in our first test but only 1 of 11 in a second, where it gave 0.1 to 2 times the measured one, and it was far too high for a ferromagnetic iodide."}, "notes": ["These values belong to the calculated collinear order, which may well not be the real one, and another order would have others.", "The couplings are from the energies of collinear orders, with the relaxed crystal held. 14 runs were made, in cells of up to 28 atoms. The k-meshes have 12 to 36 points.", "The Curie–Weiss temperature is much rougher than an ordering temperature, and can have the wrong sign where couplings compete.", "With the same couplings, quantum spins S would have mean-field and Curie–Weiss temperatures (S + 1)/S times as large as these classical ones.", "With a U the couplings and magnons may still be too strong. Classical spins order too low, which can hide that in the temperature.", "The values leave out spin–orbit coupling.", "The remaining notes are on the crystal's structure and ground state.", "The magnetic orders were compared without spin–orbit coupling, which is strong on W, and can change which is lowest.", "r²SCAN+U+rVV10 can choose the wrong magnetic order, or give one to a crystal that really has none.", "A U can give moments to a compound with one d electron that really has none, as it does the metal SrVO₃, and VO₂, whose ions really pair."], "caution": "Some of these results are doubtful; see the notes after them.", "values": {"neel_temperature_K": null}, "structure": {"cell": {"a": 13.082, "b": 3.942, "c": 8.457, "beta": 110.6}, "sites": [["Cs", "2a", 0, 0, 0], ["W", "2b", 0, 0.5757, 0.5], ["O", "2b", 0, 0.0185, 0.5], ["Br", "4c", 0.1386, 0.496, 0.3592], ["Br", "4c", 0.1522, 0.5035, 0.7858]], "relaxed_in": "r²SCAN+U+rVV10 (U = 3 eV on W)", "starting_structure": "a calculated one, made by putting other elements into a structure from the Materials Project or the Crystallography Open Database and relaxing it with the learned potential PET-OMat"}, "ground_state": {"method": "r²SCAN+U+rVV10", "program": "dft", "energy_above_hull_meV_per_atom": 34, "magnetic_order": "antiferromagnetic", "kind_of_order_is_decided_in_this_method": false}, "notes_on_the_results": {"notes": ["The fit is too poor for any of the figures below to be given as a value. Such a misfit comes from couplings of more than two spins, from orbitals that are filled differently in different orders, or from longer couplings than could be fitted.", "They are fitted to E = −Σ J e·e over pairs of unit vectors, so a positive J favours parallel spins. There are 4 couplings, out to 8.5 Å, which take in those of longer bonds. Of the couplings, 2 are too small to tell from none, and taken as none. The fit misses the energies by 0.15 meV per spin, where those energies span 1.6 meV per spin. The spins are W 1.0 μB, by the orders' net moments.", "The chief couplings in meV, each with the first atom's number of such neighbours: W–W +0.59 (2 at 3.94 Å), +0.09 (4 at 6.83 Å).", "All of one atom's couplings add up to: W +1.54 meV.", "In the model this order is stable against every small turn, so no spiral, canting or other order lies lower.", "In a classical Monte Carlo (UppASD) it orders at 2.3 K, against 6.0 K in mean field. In one direction its order has next to no stiffness, since its layers or chains are hardly coupled or since couplings cancel, and a lone layer or chain of such spins never quite orders. So the Monte Carlo's figure is only an estimate: the temperature at which the order spreads across the finite sample that was simulated, or across one of its layers. Whether and where the real crystal orders would depend on its anisotropy and on quantum fluctuations, which are left out. The Curie–Weiss temperature is +6.0 K for these classical spins.", "Magnons, by UppASD's linear spin-wave theory without anisotropy: their band is 5.5 meV wide, and a softer mode lies below the long waves, so no speed is given for them.", "The remaining notes are on the crystal's structure and ground state.", "The crystal's strongest bonds, judged by their lengths, formed layers before its relaxation, and now form a three-dimensional network.", "The magnetic order is undecided, since the lowest states are too close to rank with confidence.", "The gap depends on the order: in r²SCAN+U+rVV10 and on the same k-points, another state, with a net moment of 1.0 μB per formula unit, has a gap that is 0.16 eV narrower.", "The gap in r²SCAN+U+rVV10 may be too narrow, but a U on Mo or W can also open a gap in a crystal that is really a metal."]}, "run_times": {"this_property": ["r²SCAN+U+rVV10 single point, 12 runs (spin-polarised): from 12 s (14 atoms, 36 k-points) to 56 s (28 atoms, 18 k-points) on 16 vCPUs, summing to 4.1 min.", "r²SCAN+U+rVV10 single point, 2 runs (14 atoms, 24 k-points, spin-polarised): 25 to 26 s each on 4 vCPUs (Intel Xeon).", "UppASD, classical Heisenberg Monte Carlo temperature scan with the model's ground state and spin waves (2 spins and 6 couplings per cell, supercells of some thousands of spins): 19 s on 16 vCPUs (Intel Xeon).", "Together these used 75 vCPU-minutes."]}}